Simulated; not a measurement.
{"formula": "Sc2ZrZn3", "space_group": "P4/mmm", "property": "relaxed structure and formation energy", "method": {"name": "r²SCAN", "program": "dft", "known_error": "On alloys and other crystals with few anions or none in our tests, it missed measured formation enthalpies by 0.05 eV per atom and volumes by 1.5% on average. Its competing phases and elements may have used any of our builds. Put on one zero, their energies agreed within 0.13 meV per atom in nine of ten, but about one magnetic run in fifty ended in another state."}, "notes": ["A learned potential took the relaxation's first steps, and DFT finished it. No distortion of lower symmetry was looked for, except any that an order of spins or orbitals brings, so the crystal may be unstable against one.", "The hull is built from a list of measured and predicted phases of these elements, in the same method. Most of those were relaxed by a learned potential and then loosely by DFT, which in a few left the potential's cell as it was.", "In our tests the cohesive energies of 22 transition metals missed by 0.4 eV per atom on average, and a compound carries its elements' errors in proportion.", "The states at the Fermi level are averaged over about 0.1 eV.", "A label such as Zn1 counts that element's sites, in the structure's order.", "The formation energy is relative to hcp Sc (ferromagnetic in r²SCAN, unlike the real metal; the moments lower that metal by about 40 meV per Sc atom), ω-Zr (lower in r²SCAN than its usual form) and hcp Zn.", "Our list of phases has no other structure of this formula, so none was compared."], "caution": "Some of these results are doubtful; see the notes after them.", "values": {"formation_energy_eV_per_atom": -0.372, "energy_above_hull_meV_per_atom": 7, "cohesive_energy_eV_per_atom": 3.4, "band_gap_eV": 0.0, "states_at_fermi_level_per_eV_per_atom": 0.64, "unenhanced_sommerfeld_coefficient_mJ_per_K2_per_mol_of_atoms": 1.52, "density_g_per_cm3": 5.67, "volume_Å3_per_atom": 18.42, "magnetic_order": "ferromagnetic", "kind_of_order_is_decided_in_this_method": true, "net_moment_μB_per_formula_unit": 0.55, "dimensions_of_bonding": 3, "is_polar": false, "nearest_neighbours_Å": {"Sc–Zn": 2.87, "Zr–Zn": 2.89}, "neighbours": {"Sc": "8 Zn (4 at 2.87 and 4 at 2.88 Å), 5 Sc (4 at 3.32 and 1 at 3.34 Å) and 1 Zr at 3.34 Å", "Zr": "8 Zn at 2.89 Å, 4 Zr at 3.32 Å and 2 Sc at 3.34 Å", "Zn1": "8 Sc at 2.88 Å and 6 Zn at 3.32 Å", "Zn2": "4 Sc at 2.87 Å, 4 Zr at 2.89 Å and 6 Zn (5 at 3.32 and 1 at 3.38 Å)"}, "lowest_mixture_of_other_formulas": [{"formula": "ScZn", "space_group": "Pm-3m", "share_of_atoms": 0.667, "formation_energy_eV_per_atom": -0.407, "structure_is_from": "the Materials Project"}, {"formula": "ZrZn", "space_group": "Pm-3m", "share_of_atoms": 0.333, "formation_energy_eV_per_atom": -0.322, "structure_is_from": "the Materials Project"}], "energy_above_that_mixture_meV_per_atom": 7}, "structure": {"cell": {"a": 3.322, "c": 10.01}, "sites": [["Sc", "2g", 0, 0, 0.3333], ["Zr", "1a", 0, 0, 0], ["Zn", "1d", 0.5, 0.5, 0.5], ["Zn", "2h", 0.5, 0.5, 0.1688]], "relaxed_in": "r²SCAN", "before_relaxation": {"source": "a calculated one from the Alexandria database", "space_group": "P4/mmm", "cell": {"a": 3.343, "c": 10.058}, "sites": [["Sc", "2g", 0, 0, 0.333], ["Zr", "1a", 0, 0, 0], ["Zn", "1d", 0.5, 0.5, 0.5], ["Zn", "2h", 0.5, 0.5, 0.1692]]}}, "notes_on_the_results": {"notes": ["The relaxed crystal is itself among the listed phases, one from Alexandria.", "DFT often gives a metal weak moments that the real one lacks, so this one's may not be real."]}, "run_times": {"relaxation_and_ground_state": ["The learned potential PET-MAD, first guess at the structure, which DFT may not use (6 atoms): 16 s on 4 vCPUs (AMD EPYC).", "r²SCAN single point, 10 runs: from 4 s (6 atoms, 100 k-points, spin-polarised) to 50 s (12 atoms, 196 k-points, spin-polarised, light settings) on 4 vCPUs (AMD EPYC), summing to 3.3 min.", "r²SCAN single point, 2 runs (12 atoms, spin-polarised, light settings): 13 s (216 k-points) and 17 s (200 k-points) on 16 vCPUs (AMD EPYC).", "r²SCAN relaxation (6 atoms, 324 k-points, spin-polarised, 5 steps): 12 s on 16 vCPUs (AMD EPYC).", "r²SCAN single point with band energies (6 atoms, 768 k-points, bands at 205 k-points, spin-polarised): 12 s on 16 vCPUs (AMD EPYC).", "Together these used 29 vCPU-minutes."]}}